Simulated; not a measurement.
{"formula": "NaCd2MnBr8", "space_group": "P2/m", "property": "band gap", "method": {"name": "HSE06, without phonons or spin–orbit coupling", "program": "dft", "known_error": "We have no test on such magnets, and in our tests on 44 magnetic insulators of 3d metals HSE06 missed the measured gap by 0.7 eV on average."}, "notes": ["Whether the gap is direct is judged in the zone of the magnetic cell, which is twice as large as the crystal's primitive cell and folds its bands.", "The remaining notes are on the crystal's structure and ground state.", "r²SCAN+U+rVV10 can choose the wrong magnetic order, or give one to a crystal that really has none."], "structure": {"cell": {"a": 6.239, "b": 7.959, "c": 6.826, "beta": 91.39}, "sites": [["Na", "1a", 0, 0, 0], ["Cd", "2l", 0.5, 0.2551, 0.5], ["Mn", "1b", 0, 0.5, 0], ["Br", "2m", 0.2722, 0, 0.6574], ["Br", "2n", 0.2493, 0.5, 0.6544], ["Br", "4o", 0.2374, 0.2786, 0.1431]], "relaxed_in": "r²SCAN+U+rVV10 (U = 1.7 eV on Mn)", "starting_structure": "a calculated one from the Alexandria database"}, "values": {"band_gap_eV": 1.29, "gap_type": "indirect", "least_direct_gap_eV": 1.36, "sizes_of_the_largest_moments_within_atomic_spheres_μB": {"Mn": 4.0}}, "ground_state": {"method": "r²SCAN+U+rVV10", "program": "dft", "energy_above_hull_meV_per_atom": 76, "band_gap_eV": 0.61, "magnetic_order": "antiferromagnetic"}, "run_times": {"this_property": ["HSE06 single point with band energies (24 atoms, 18 k-points, bands at 9 k-points, spin-polarised): 37 s on 32 vCPUs (AMD EPYC)."]}}